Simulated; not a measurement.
{"formula": "Sr3Cr2O8", "space_group": "C2", "property": "relaxed structure and ground state", "method": {"name": "B3LYP", "program": "dft", "in_general": "The crystal is relaxed with density functional theory in a plane-wave PAW code, using B3LYP, a hybrid functional that was fitted to molecules, with a fifth of exact exchange, with spin. DFT starts from a learned potential's guess (PET-MAD or PET-OMat) where that lies near the starting structure, and from the starting structure too where the guess goes far. A few collinear magnetic orders are tried wherever a moment survives, and the relaxation keeps the starting symmetry unless such an order lowers it. All this is at 0 K, for perfectly ordered crystals, without zero-point energy, spin–orbit coupling, a Hubbard U or long-range dispersion forces. Here r²SCAN relaxes each crystal first and searches its magnetic orders. B3LYP then relaxes it again on a coarser k-mesh, and its energy is corrected to the usual mesh by the change that r²SCAN shows between the two. In HSE06, where we tested it, that leaves an error of about 2 meV per atom in an insulator, and up to 20 in a metal. Where both functionals give a crystal no moments and a gap of over 0.15 eV, and r²SCAN shows that the coarser mesh displaces its structure, that is corrected in the same way."}, "caution": "Some of these results are doubtful; see the notes after them.", "values": {"volume_Å3_per_atom": 14.33, "density_g_per_cm3": 4.41, "formation_energy_eV_per_atom": -2.661, "band_gap_eV": 2.49, "least_direct_gap_eV": 2.54, "magnetic_order": "ferromagnetic", "net_spin_moment_μB_per_formula_unit": 2.0, "largest_atomic_spin_moment_μB": 0.74}, "structure": {"cell": {"a": 9.813, "b": 5.639, "c": 7.477, "beta": 115.76}, "sites": [["Sr", "2a", 0, 0, 0], ["Sr", "4c", 0.2023, 0.9611, 0.6085], ["Cr", "4c", 0.0942, 0.4632, 0.7835], ["O", "4c", 0.0079, 0.7166, 0.2952], ["O", "4c", 0.023, 0.2259, 0.3116], ["O", "4c", 0.1731, 0.4219, 0.0293], ["O", "4c", 0.2304, 0.4617, 0.6996]], "relaxed_in": "B3LYP", "starting_structure": "a measured one from the Crystallography Open Database", "before_relaxation": {"space_group": "R-3m", "cell": {"a": 5.562, "c": 20.221}, "sites": [["Sr", "3a", 0, 0, 0], ["Sr", "6c", 0, 0, 0.203], ["Cr", "6c", 0, 0, 0.405], ["O", "6c", 0, 0, 0.323], ["O", "18h", 0.164, 0.836, 0.103]]}}, "measured": ["Measured at an unlisted temperature, in space group R-3m: a = 5.562 Å and c = 20.221 Å (Cuno and Müller-Buschbaum, Zeitschrift für anorganische und allgemeine Chemie, 1989; COD 2002131). The relaxed volume is 3.2% larger. The relaxed crystal is less symmetric than the measured one: its cell's shape differs by strains of up to 1.1%, and its atoms are displaced by up to 0.22 Å."], "notes_on_the_results": {"notes": ["Relaxed Sr₃Cr₂O₈: space group C2, 13 atoms in the primitive cell, 14.33 Å³ per atom, 4.41 g/cm³", "The crystal began in space group R-3m with 13 atoms in the primitive cell, and lost some of that symmetry.", "Neighbours: Sr1 has 10 O (8 at 2.58 to 2.88 and 2 at 3.34 Å) [2 more O at 3.64 Å]. Sr2 has 10 O at 2.45 to 2.98 Å. Cr has 4 O (1 at 1.67, 2 at 1.70 and 1 at 1.71 Å) [CrO₄ tetrahedron, angles 105 to 115°]. O1, O2 and O4 have 1 Cr at 1.70 to 1.71 Å and 4 Sr at 2.58 to 2.98 Å. O3 has 1 Cr at 1.67 Å and 3 Sr (1 at 2.45, 1 at 2.88 and 1 at 3.34 Å). The shortest Sr–Cr distance is 3.41 Å, Sr–Sr 3.57 Å and Cr–Cr 3.82 Å.", "Formation energy: −2.661 eV per atom, from fcc Sr (space group Fm-3m), antiferromagnetic bcc Cr (space group Im-3m) and O₂ molecules.", "Magnetism: ferromagnetic, with a net moment of 2.00 μB per formula unit (μ₀M = 0.125 T). The moments within atomic spheres, whose radii are about 0.4 of each atom's shortest bond and so grow with it, are Cr 0.74 μB. r²SCAN's lowest order has no gap, so the orders were also searched in r²SCAN with a U, and its best with opposed spins was then relaxed in B3LYP too. In B3LYP that lies 2.0 meV per Cr above parallel spins. In r²SCAN itself, the best order with opposed spins lies within 0.1 meV per Cr of parallel spins.", "r²SCAN had relaxed the crystal to 13.84 Å³ per atom.", "The first relaxation, in r²SCAN, ended with no gap, so B3LYP was also started from the starting structure. That start ended within 4 meV per atom of the first, which is too near to rank them on these k-meshes. The first one's result is given.", "Band gap (B3LYP): 2.49 eV, indirect, from the zone-boundary point k = (0.5, 0.5, 0) to a point near k = (0.4, 0.27, −0.6). Both edges belong to the majority spin. The least direct gap within one spin is 2.54 eV, at the zone-boundary point k = (0.5, 0.5, 0). On this structure r²SCAN's gap is 0.25 eV, and its least direct gap within one spin is 0.31 eV. Here k is in the reciprocal axes of the conventional cell."]}, "run_times": {"this_calculation": ["r²SCAN single point, 30 runs: from 5 s (13 atoms, 128 k-points, light settings) to 3.1 min (13 atoms, 108 k-points, spin-polarised, light settings) on 4 vCPUs, summing to 18 min.", "r²SCAN single point, 38 runs (spin-polarised): from 6 s (26 atoms, 64 k-points, light settings) to 5.5 min (26 atoms, 392 k-points) on 16 vCPUs, summing to 38 min.", "r²SCAN relaxation, 6 runs (spin-polarised): from 93 s (13 atoms, 245 k-points, 6 steps) to 10 min (26 atoms, 120 k-points, 10 steps) on 16 vCPUs, summing to 30 min.", "r²SCAN+U single point, 30 runs: from 4 s (13 atoms, 108 k-points, light settings) to 1.8 min (13 atoms, 245 k-points, spin-polarised) on 4 vCPUs, summing to 14 min.", "r²SCAN+U single point, 8 runs (26 atoms, spin-polarised, light settings): from 10 s (64 k-points) to 26 s (54 k-points) on 16 vCPUs, summing to 2.1 min.", "r²SCAN+U search for the lowest filling of the orbitals, 4 runs (13 atoms, 16 k-points, spin-polarised, light settings): 8 to 84 s each on 4 vCPUs, summing to 2.9 min.", "B3LYP single point, 17 runs (spin-polarised): from 2.4 min (13 atoms, 4×4×4 k-mesh) to 15 min (26 atoms, 32 k-points) on 16 vCPUs, summing to 1.8 h.", "B3LYP single point, 2 runs (26 atoms, 49 k-points, spin-polarised): 5.6 to 9.6 min each on 32 vCPUs (AMD EPYC).", "PBEsol+U single point, 27 runs (spin-polarised): from 4 s (13 atoms, 16 k-points) to 50 s (26 atoms, 9 k-points) on 4 vCPUs, summing to 5.5 min.", "PBEsol+U single point (26 atoms, 9 k-points, spin-polarised): 28 s on 16 vCPUs (Intel Xeon).", "PBEsol+U search for the lowest filling of the orbitals, 8 runs (spin-polarised, light settings): from 41 s to 5.5 min (both of those: 26 atoms, 9 k-points) on 4 vCPUs, summing to 12 min.", "B3LYP relaxation (26 atoms, 49 k-points, spin-polarised, 7 steps): 21 min on 32 vCPUs (AMD EPYC).", "B3LYP relaxation, 6 runs (spin-polarised): from 7.1 min (13 atoms, 98 k-points, 2 steps) to 2.6 h (13 atoms, 98 k-points, 17 steps) on 16 vCPUs, summing to 7.0 h.", "PBEsol+U single point, with its SCF unconverged (13 atoms, 16 k-points, spin-polarised): 22 s on 4 vCPUs (AMD EPYC).", "r²SCAN single point with band energies, 3 runs (13 atoms, 525 k-points, spin-polarised): from 52 s (bands at 15 k-points) to 1.9 min (bands at 189 k-points) on 16 vCPUs, summing to 3.8 min.", "B3LYP single point with band energies (13 atoms, 45 k-points, bands at 5 k-points, spin-polarised): 5.8 min on 16 vCPUs (Intel Xeon).", "Together these used 185 vCPU-hours."]}}